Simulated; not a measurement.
{"formula": "IrPdGe2", "space_group": "P2_1/m", "property": "relaxed structure and formation energy", "method": {"name": "r²SCAN", "program": "our DFT code", "known_error": "On alloys and other crystals with few anions or none in our tests, it missed measured formation enthalpies by 0.05 eV per atom and volumes by 1.5% on average. Its competing phases and elements may have used any of our builds. Put on one zero, their energies agreed within 0.13 meV per atom in nine of ten, but about one magnetic run in fifty ended in another state."}, "notes": ["A learned potential took the relaxation's first steps, and DFT finished it. No distortion of lower symmetry was looked for, except any that an order of spins or orbitals brings, so the crystal may be unstable against one.", "The values with spin–orbit coupling rest on a further run, with no atom moved. All the others leave it out. In our tests on six compounds, our DFT code and VASP differed by 0.01 eV per atom on average in the coupling's effect on the formation energy.", "The hull is built from a list of measured and predicted phases of these elements, in the same method. Most of those were relaxed by a learned potential and then loosely by DFT, which in a few left the potential's cell as it was.", "In our tests the cohesive energies of 22 transition metals missed by 0.4 eV per atom on average, and a compound carries its elements' errors in proportion.", "The states at the Fermi level are averaged over about 0.1 eV.", "A label such as Ge1 counts that element's sites, in the structure's order.", "The formation energy is relative to fcc Ir, fcc Pd (ferromagnetic in r²SCAN, unlike the real metal; the moments lower that metal by about 10 meV per Pd atom) and diamond Ge."], "structure": {"cell": {"a": 5.572, "b": 3.657, "c": 6.242, "beta": 90.4}, "sites": [["Ir", "2e", 0.0016, 0.25, 0.3001], ["Pd", "2e", 0.5027, 0.25, 0.2], ["Ge", "2e", 0.1745, 0.25, 0.9192], ["Ge", "2e", 0.7045, 0.25, 0.5856]], "relaxed_in": "r²SCAN", "before_relaxation": {"source": "a calculated one from the Open Quantum Materials Database", "space_group": "P2_1/m", "cell": {"a": 5.722, "b": 3.563, "c": 6.36, "beta": 90.54}, "sites": [["Ir", "2e", 0.0016, 0.25, 0.3025], ["Pd", "2e", 0.5036, 0.25, 0.1956], ["Ge", "2e", 0.175, 0.25, 0.9249], ["Ge", "2e", 0.7009, 0.25, 0.5786]]}}, "values": {"formation_energy_eV_per_atom": -0.414, "energy_above_hull_meV_per_atom": 0, "cohesive_energy_eV_per_atom": 5.16, "band_gap_eV": 0.0, "states_at_fermi_level_per_eV_per_atom": 0.21, "unenhanced_sommerfeld_coefficient_mJ_per_K2_per_mol_of_atoms": 0.49, "density_g_per_cm3": 11.59, "volume_Å3_per_atom": 15.9, "magnetic_order": "none", "formation_energy_with_spin_orbit_eV_per_atom": -0.401, "band_gap_with_spin_orbit_eV": 0.0, "states_at_fermi_level_with_spin_orbit_per_eV_per_atom": 0.21, "dimensions_of_bonding": 3, "is_polar": false, "nearest_neighbours_Å": {"Ir–Ge": 2.44, "Pd–Ge": 2.52}, "neighbours": {"Ir": "6 Ge at 2.44 to 2.57 Å, 2 Pd at 2.84 and 2.87 Å and 2 Ir at 3.09 Å", "Pd": "6 Ge at 2.52 to 2.67 Å, 2 Ir at 2.84 and 2.87 Å and 2 Pd at 3.09 Å", "Ge1": "3 Ir (2 at 2.48 and 1 at 2.57 Å), 3 Pd (1 at 2.52 and 2 at 2.67 Å) and 2 Ge at 2.86 Å", "Ge2": "3 Ir (1 at 2.44 and 2 at 2.55 Å) and 3 Pd (2 at 2.55 and 1 at 2.65 Å)"}, "lowest_mixture_of_other_formulas": [{"formula": "Ir4Ge5", "space_group": "P-4c2", "share_of_atoms": 0.45, "formation_energy_eV_per_atom": -0.355, "structure_is_from": "the Materials Project"}, {"formula": "IrPd3Ge4", "space_group": "Pm", "share_of_atoms": 0.4, "formation_energy_eV_per_atom": -0.416, "structure_is_from": "OQMD"}, {"formula": "Pd2Ge", "space_group": "P-62m", "share_of_atoms": 0.15, "formation_energy_eV_per_atom": -0.522, "structure_is_from": "the Materials Project"}], "energy_above_that_mixture_meV_per_atom": -9}, "notes_on_the_results": {"notes": ["Learned potentials relaxed some other structures of this formula and put them higher, and DFT didn't calculate them, so one may still be lower. The nearest is in space group Pmc2_1, and is estimated to lie about 10 meV per atom higher.", "The relaxed crystal is itself among the listed phases, one from OQMD.", "No lower state came from starting with parallel spins."]}, "run_times": {"relaxation_and_ground_state": ["The learned potential PET-MAD, first guess at the structure, which DFT may not use (8 atoms): 12 s on 4 vCPUs (AMD EPYC).", "Our DFT code, r²SCAN single point, 4 runs (8 atoms): from 14 s (240 k-points, light settings) to 23 s (240 k-points, spin-polarised, light settings) on 4 vCPUs (AMD EPYC), summing to 71 s.", "Our DFT code, r²SCAN single point (8 atoms, 700 k-points): 9 s on 16 vCPUs (AMD EPYC).", "Our DFT code, r²SCAN relaxation, 2 runs (8 atoms): 13 s (288 k-points, 6 steps) and 18 s (700 k-points, 4 steps) on 16 vCPUs (AMD EPYC).", "Our DFT code, r²SCAN single point with band energies (8 atoms, 360 k-points, bands at 474 k-points): 15 s on 16 vCPUs (AMD EPYC).", "Our DFT code, r²SCAN single point with density of states (8 atoms, 160 k-points, 1,280-point k-mesh for the density of states): 13 s on 16 vCPUs (AMD EPYC).", "Our DFT code, r²SCAN+SOC single point with density of states (8 atoms, 160 k-points, 1,280-point k-mesh for the density of states): 34 s on 16 vCPUs (AMD EPYC).", "Together these used 33 vCPU-minutes."]}}